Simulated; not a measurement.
{"formula": "Sr5(BO3)3Cl", "space_group": "C222_1", "property": "effective masses", "method": {"name": "r²SCAN without spin–orbit coupling or phonons, as the bare bands' conductivity masses, averaged over each edge's carriers at 300 K", "program": "The DFT code and BoltzTraP2 26.3.1", "known_error": "We have no test on bands as narrow as its holes', whose masses depend strongly on the functional, and whose real carriers often hop as small polarons, while in our tests the electrons' masses of 12 semiconductors were 8% off HSE06's."}, "notes": ["A carrier's mass is the harmonic mean over directions.", "The distance to the next band is the least at one k-point, among the states within 0.1 eV of the edge.", "Values are capped at 50 mₑ. A heavier mass is only rough, and the interpolation's noise can make it far too light.", "Coordinates of k are in the reciprocal axes of the conventional cell.", "The remaining notes are on the crystal's structure and ground state.", "The gap in r²SCAN is typically 20 to 30% too narrow, by our tests."], "structure": {"cell": {"a": 10.015, "b": 14.205, "c": 7.429}, "sites": [["Sr", "4a", 0.2391, 0, 0], ["Sr", "4b", 0, 0.3655, 0.25], ["Sr", "4b", 0, 0.6378, 0.25], ["Sr", "8c", 0.1333, 0.1284, 0.5633], ["B", "4a", 0.6298, 0, 0], ["B", "8c", 0.1971, 0.212, 0.971], ["O", "4a", 0.4909, 0, 0], ["O", "8c", 0.1178, 0.1471, 0.8852], ["O", "8c", 0.1459, 0.2994, 0.0135], ["O", "8c", 0.1703, 0.3097, 0.5105], ["O", "8c", 0.1957, 0.4997, 0.1624], ["Cl", "4b", 0, 0.0528, 0.25]], "relaxed_in": "r²SCAN", "starting_structure": "a measured one from the Crystallography Open Database"}, "values": {"electron_mass_mₑ": 0.59, "electron_masses_by_direction_mₑ": {"along c": 0.52, "along b": 0.61, "along a": 0.65}, "electron_density_of_states_mass_mₑ": 0.57, "effective_density_of_conduction_states_at_300_K_per_cm3": 1.1e+19, "conduction_bottom_at": "Γ", "distance_to_the_next_conduction_band_eV": 0.93, "hole_mass_mₑ": 3.6, "hole_masses_by_direction_mₑ": {"along c": 2.0, "along a": 2.9, "along b": "over 50"}, "hole_density_of_states_mass_mₑ": 5.4, "effective_density_of_valence_states_at_300_K_per_cm3": 3.2e+20, "valence_top_at": "zone-boundary point k = (0.5, 0.5, 0)", "distance_to_the_next_valence_band_eV": 0.01}, "ground_state": {"method": "r²SCAN", "program": "dft", "energy_above_hull_meV_per_atom": 0, "magnetic_order": "none"}, "notes_on_the_results": {"notes": ["Holes, whose edge lies at the zone-boundary point k = (0.5, 0.5, 0): 2.05 mₑ along c, 2.85 along a and over 250 along b, with a harmonic mean of 3.56. Their density-of-states mass, with all bands and valleys, is 5.41 mₑ. At the edge's own wavevector, the next band lies 0.22 eV lower. Among the states within 0.1 eV of the edge, that vertical distance falls to about 0.01 eV."]}, "run_times": {"this_property": ["r²SCAN single point with band energies, 5 runs (36 atoms, 3×3×3 k-mesh): from 24 s (bands at 24 k-points) to 2.0 min (bands at 320 k-points) on 16 vCPUs (AMD EPYC), summing to 6.6 min.", "BoltzTraP2, band interpolation and Boltzmann transport (36 atoms, 7 bands, 298 irreducible k-points): 7 s on 4 vCPUs (AMD EPYC).", "Together these used 1.8 vCPU-hours."]}}